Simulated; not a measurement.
{"material": "amorphous TeO₂", "defect": "Mo in place of Te", "method": "These results are calculated by density functional theory, in the hybrid HSE06 unless a key names another functional. The film is modelled by 6 periodic cells, with no surface, which were chosen from 8 for a low energy and a wide gap. First the learned potential PET-MAD-S 1.6 quenched them from the melt at about 50 K/ps, with springs to keep hot anions from pairing. r²SCAN then aged each by keeping whichever of over 100 local disturbances lowered it, and r²SCAN+rVV10 relaxed it to zero stress. Plain r²SCAN then relaxed its atoms once more. Each site is a random Te atom of a cell. The film only relaxes about the defect, and isn't melted or annealed with it, so an impurity that was there during growth may be bonded otherwise. Our plane-wave PAW DFT code relaxed each charge at fixed volume and spin, first in r²SCAN (500 eV) from distorted starts and from the neighbouring charges' structures, and then in HSE06 (450 eV) from the best of those, at Γ. Spin–orbit coupling and zero-point motion are left out. Charged cells have Kumagai and Oba's correction, and vertical levels that of Gake et al., both in our own code, with the film's dielectric constants from perturbation theory in r²SCAN, at Γ in one to three of its cells.", "known_error": "In our tests, mostly on vacancies, H and main-group guests in oxides and nitrides, a site's thermodynamic level in HSE06 moved by 0.05 eV in VASP at the same structures (root mean square), by 0.2 in a cell four times as large, and by 0.2 with 60% more starts, which moved a mean of six sites by 0.1. Most hardly moved, and a few by 1 eV or more. Those starts moved HSE06's vertical levels by 0.4 eV, and formation energies in both HSE06 and r²SCAN by 0.2, apart from two sites in Si₃N₄. Where we compared them, HSE06's gaps of such cells lay from about 1.5 eV under measured ones (SiO₂ and AlN) to about 1 over (Nb₂O₅), so whether a level near an edge is in a real film's gap isn't settled.", "check_against_measurements": "In HSE06, eleven vertical levels in amorphous oxides were 0.9 eV from measured absorption, photoemission and detrapping energies (root mean square), which misses our bar of 0.6, though an absorption also has the attraction that these leave out. The error in a change was 1.2 eV, against 2.1 for predicting none. HSE06's thermodynamic levels in two silicate glasses failed against redox potentials in melts: under 80% of pairs were in order, and changes were worse than predicting none. A melt compensates each charge and these cells don't, and the errors follow the defect's charge, by about 1 eV for each unit.", "definitions": "A level is the Fermi level at which two relaxed charges are equal in energy, whatever barrier lies between them. A vertical level keeps the atoms of its first charge, and has no attraction between electron and hole. Each method's edges are its own highest filled and lowest empty levels of the same cell with nothing added. They can be tail states, and they and the film's own traps can lie on the miscoordinated atoms that a fast quench leaves. U is the level at which a charge gains an electron less that at which it loses one. It is given only at sites where every carrier is on or beside the defect, and the spin on the Mo changes in both steps with no bond between anions made or broken, so its mean needn't be the difference of the mean levels. A carrier counts as spread if under about half of it lies in a sphere of 15 atoms' volume. So small a cell can't hold a shallow, hydrogen-like state. A state with no unpaired electron is spin-restricted. Each method has its own state of each charge, which is the lowest that it found, except that one with a spread carrier has to be 0.7 eV lower to count, and one with a carrier trapped elsewhere 0.5 eV. Charges that weren't tried can be lower, as the film itself can trap further carriers. A bond is any contact within 0.45 Å of the covalent radii's sum that no third atom bridges at over 80°. Formation energies have the Fermi level at the method's own valence edge, and exchange atoms with bcc Mo and trigonal Te. They leave out what the glass itself gained, where undoing the defect shows a gain. If the Mo held all the change, its formal valence would be the charge plus 4. An atom's spin or share is that in its Voronoi cell.", "charges_tried": ["+2", "+1", "0", "−1"], "site": "6 of 6", "place_angstrom": [9.39, 3.54, 3.5], "bonds_of_the_Te_that_was_there_in_r2scan": "O at 1.86, O at 1.95, O at 2.06, O at 2.12 Å", "the_host_cells_atoms_by_number_of_bonds_in_r2scan": {"O": {"1": 6, "2": 59, "3": 3}, "Te": {"3": 7, "4": 23, "5": 4}}, "structure_before_relaxing_made_from_the_r2scan_host": {"lattice_angstrom": [[11.893, 0.335, 0.009], [0.335, 11.0, 0.235], [0.012, 0.231, 12.333]], "positions_angstrom": {"O1": [7.55, 8.55, 1.08], "O2": [6.77, 0.76, 7.57], "O3": [0.49, 6.57, 5.17], "O4": [11.77, 10.83, 11.58], "O5": [7.14, 11.31, 1.65], "O6": [11.79, 1.25, 8.59], "O7": [9.92, 4.62, 5.18], "O8": [5.36, 3.52, 10.26], "O9": [9.12, 1.61, 8.93], "O10": [6.45, 7.18, 3.12], "O11": [2.31, 1.28, 10.06], "O12": [8.0, 2.45, 2.32], "O13": [5.99, 5.73, 5.47], "O14": [1.18, 7.8, 7.3], "O15": [2.62, 2.95, 5.1], "O16": [5.87, 5.89, 0.74], "O17": [2.37, 4.57, 7.22], "O18": [4.67, 8.47, 11.64], "O19": [0.33, 5.23, 8.66], "O20": [9.49, 1.94, 4.45], "O21": [5.15, 10.5, 9.87], "O22": [4.75, 3.03, 7.01], "O23": [12.02, 5.08, 3.08], "O24": [9.6, 10.71, 3.03], "O25": [7.17, 8.66, 9.95], "O26": [8.67, 8.79, 7.75], "O27": [10.53, 3.58, 7.85], "O28": [7.69, 4.19, 4.2], "O29": [2.49, 6.7, 11.8], "O30": [4.27, 6.38, 3.49], "O31": [3.87, 4.59, 1.78], "O32": [3.88, 9.08, 4.12], "O33": [2.95, 2.08, 1.41], "O34": [7.34, 9.42, 3.81], "O35": [8.97, 10.5, 5.77], "O36": [11.97, 7.04, 1.03], "O37": [1.68, 7.37, 3.15], "O38": [3.4, 7.02, 5.8], "O39": [10.39, 8.61, 10.47], "O40": [5.71, 2.93, 1.18], "O41": [11.02, 10.19, 7.47], "O42": [11.5, 9.58, 4.54], "O43": [5.98, 11.1, 5.32], "O44": [7.02, 6.63, 7.92], "O45": [2.05, 9.34, 12.25], "O46": [8.48, 6.97, 4.86], "O47": [4.93, 9.66, 1.68], "O48": [6.75, 1.27, 10.22], "O49": [10.68, 5.1, 12.23], "O50": [0.17, 1.71, 5.9], "O51": [1.97, 10.31, 7.0], "O52": [6.76, 5.85, 10.38], "O53": [2.38, 4.11, 10.01], "O54": [2.14, 0.41, 4.41], "O55": [8.4, 6.03, 1.86], "O56": [5.5, 9.28, 7.5], "O57": [9.94, 6.26, 7.27], "O58": [1.45, 4.14, 0.64], "O59": [4.45, 5.66, 8.64], "O60": [4.56, 1.49, 11.74], "O61": [11.83, 10.4, 1.81], "O62": [11.96, 3.03, 10.88], "O63": [12.06, 2.37, 2.12], "O64": [8.02, 4.12, -0.04], "O65": [9.77, 2.14, 0.13], "O66": [2.4, 10.34, 2.27], "O67": [8.94, 10.88, 11.44], "O68": [3.01, 8.86, 9.11], "Te69": [5.48, 11.16, 7.09], "Te70": [7.69, 6.2, 12.4], "Te71": [3.32, 7.79, 0.53], "Te72": [5.19, 7.44, 4.88], "Te73": [11.39, 11.17, 3.56], "Te74": [8.03, 11.14, 4.19], "Te75": [7.47, 2.13, 0.58], "Te76": [11.85, 6.94, 3.16], "Te77": [4.01, 3.16, 0.29], "Te78": [0.59, 5.75, 12.0], "Te79": [1.16, 2.48, 9.3], "Te80": [8.04, 5.36, 5.77], "Te81": [1.28, 10.76, 0.58], "Te82": [11.35, 5.13, 6.92], "Te83": [6.1, 4.81, 8.95], "Te84": [4.83, 1.62, 9.88], "Te85": [1.46, 3.27, 2.43], "Te86": [3.81, 4.18, 5.95], "Te87": [10.31, 9.65, 11.97], "Te88": [1.27, 9.33, 8.45], "Te89": [10.04, 9.01, 6.4], "Te90": [10.11, 3.62, 11.16], "Te91": [8.23, 7.83, 2.92], "Te92": [1.81, 8.01, 5.26], "Te93": [4.98, 8.68, 9.41], "Te94": [2.32, 5.6, 8.85], "Te95": [10.45, 1.68, 7.33], "Te96": [3.95, 10.72, 3.24], "Te97": [8.3, 7.42, 9.07], "Te98": [8.28, 11.15, 9.47], "Te99": [6.38, 9.96, 0.51], "Te100": [1.98, 1.24, 6.09], "Te101": [5.51, 5.2, 2.56], "Mo102": [9.39, 3.54, 3.5]}}, "gap_in_hse06_ev": 3.91, "gap_in_r2scan_ev": 3.09, "levels": [{"charges": "+2/+1", "above_valence_edge_in_hse06_ev": 2.76, "below_conduction_edge_in_hse06_ev": 1.15, "above_valence_edge_in_r2scan_ev": 2.3}, {"charges": "+1/0", "above_valence_edge_in_hse06_ev": 1.95, "below_conduction_edge_in_hse06_ev": 1.96, "above_valence_edge_in_r2scan_ev": 1.37, "notes_on_hse06": ["Here a carrier lies mainly on the film's atoms beyond the defect's first neighbours at charge 0, in a trap that the film has anyway or that the defect made."]}, {"charges": "0/−1", "above_valence_edge_in_hse06_ev": 2.89, "below_conduction_edge_in_hse06_ev": 1.02, "above_valence_edge_in_r2scan_ev": 2.77, "notes_on_hse06": ["Here a carrier lies mainly on the film's atoms beyond the defect's first neighbours at charge 0, in a trap that the film has anyway or that the defect made."]}, {"charges": "+2/0", "above_valence_edge_in_hse06_ev": 2.35, "below_conduction_edge_in_hse06_ev": 1.56, "above_valence_edge_in_r2scan_ev": 1.83, "notes_on_hse06": ["Here a carrier lies mainly on the film's atoms beyond the defect's first neighbours at charge 0, in a trap that the film has anyway or that the defect made."]}], "vertical_levels": [{"from_charge": "+1", "to_charge": "+2", "above_valence_edge_in_hse06_ev": 1.04, "below_conduction_edge_in_hse06_ev": 2.87}, {"from_charge": "−1", "to_charge": "0", "above_valence_edge_in_hse06_ev": 1.59, "below_conduction_edge_in_hse06_ev": 2.31}], "states_in_hse06": [{"charge": "+2", "unpaired_electrons": 0, "lowest_of_the_charges_tried_at_fermi_levels": "below 2.35 eV", "formation_energy_in_r2scan_ev": -6.61, "correction_included_in_hse06_ev": 0.04, "bonds_of_the_added_Mo": "O at 1.70, O at 1.74, O at 1.74, O at 1.87 Å", "other_minima": [{"uncorrected_energy_over_this_in_hse06_ev": 0.47, "unpaired_electrons": 0}], "unpaired_electrons_tried_in_either_method": [0], "starts": {"HSE06": 2, "r²SCAN": 12}, "largest_force_ev_per_angstrom": 0.038, "relaxed_positions_of_atoms_that_moved_over_0.15_angstrom": {"O1": [7.37, 8.42, 0.74], "O2": [7.0, 0.64, 7.02], "O3": [1.3, 6.68, 4.97], "O4": [11.79, 10.75, 11.4], "O5": [7.09, 11.58, 1.76], "O6": [11.72, 1.19, 8.27], "O7": [10.04, 4.3, 5.33], "O8": [4.85, 3.47, 10.27], "O9": [9.1, 1.55, 8.38], "O10": [6.98, 6.87, 3.22], "O11": [1.94, 0.5, 9.55], "O12": [8.74, 2.44, 1.19], "O13": [6.05, 6.28, 5.73], "O14": [1.47, 7.9, 7.39], "O15": [2.62, 3.26, 5.3], "O16": [5.87, 5.95, 0.89], "O17": [2.11, 4.72, 7.46], "O18": [5.13, 8.79, 11.39], "O19": [0.17, 5.8, 8.78], "O20": [9.64, 1.84, 4.13], "O21": [5.63, 10.54, 9.33], "O22": [4.62, 3.13, 7.23], "O23": [13.2, 5.08, 3.18], "O24": [9.61, 10.6, 2.58], "O25": [7.38, 8.63, 9.95], "O26": [8.98, 8.98, 7.81], "O27": [11.22, 3.65, 8.0], "O28": [7.94, 4.03, 3.59], "O29": [2.22, 6.39, 12.2], "O30": [4.51, 6.72, 3.49], "O31": [3.86, 4.89, 1.93], "O32": [3.86, 9.28, 3.99], "O33": [2.91, 2.35, 1.81], "O34": [7.28, 9.4, 3.18], "O35": [8.87, 10.18, 5.26], "O36": [11.63, 6.57, 1.22], "O37": [1.78, 7.46, 2.48], "O38": [3.74, 7.55, 5.94], "O39": [10.15, 8.89, 10.21], "O40": [5.64, 2.99, 1.31], "O41": [10.94, 10.66, 6.82], "O42": [11.44, 9.18, 4.09], "O43": [6.04, 11.16, 4.81], "O44": [7.36, 6.76, 7.99], "O45": [2.06, 9.05, 12.36], "O46": [8.59, 7.5, 5.43], "O47": [4.77, 9.66, 1.43], "O48": [6.61, 1.74, 9.54], "O49": [10.53, 4.64, 12.1], "O50": [0.32, 1.6, 5.64], "O51": [2.44, 10.36, 7.15], "O52": [5.77, 6.02, 10.54], "O53": [1.97, 4.37, 10.22], "O54": [2.56, 0.67, 4.42], "O55": [8.54, 6.14, 1.28], "O56": [5.73, 9.24, 6.88], "O57": [9.77, 6.12, 7.48], "O58": [1.16, 3.85, 0.66], "O59": [4.3, 5.55, 8.35], "O60": [4.57, 1.1, 11.51], "O61": [11.9, 10.11, 1.53], "O62": [11.99, 2.6, 10.78], "O63": [10.84, 4.07, 2.6], "O64": [7.51, 4.05, -0.51], "O65": [11.49, 1.97, 1.03], "O66": [2.26, 10.6, 2.28], "O67": [9.02, 11.29, 11.29], "O68": [3.3, 8.94, 9.43], "Te69": [5.63, 11.07, 6.63], "Te70": [7.42, 6.12, 12.06], "Te71": [2.97, 7.43, 0.98], "Te72": [5.32, 7.94, 4.88], "Te73": [11.38, 10.8, 3.23], "Te74": [7.94, 11.08, 3.63], "Te75": [7.09, 2.09, 0.33], "Te76": [12.28, 6.75, 3.24], "Te77": [3.84, 3.46, 0.68], "Te78": [0.28, 5.5, 12.05], "Te79": [0.94, 2.18, 9.15], "Te80": [7.9, 6.01, 6.32], "Te81": [1.37, 10.56, 0.41], "Te82": [11.44, 5.32, 7.16], "Te83": [5.77, 4.74, 9.2], "Te84": [4.67, 1.56, 9.73], "Te85": [0.79, 3.05, 2.37], "Te86": [3.73, 4.47, 6.37], "Te87": [10.14, 9.9, 11.78], "Te88": [1.76, 9.79, 8.8], "Te89": [9.98, 9.0, 6.13], "Te90": [10.3, 2.79, 12.02], "Te91": [8.3, 7.82, 2.32], "Te92": [2.01, 8.34, 5.68], "Te93": [5.31, 8.68, 9.45], "Te94": [2.12, 5.8, 9.08], "Te95": [10.48, 1.55, 6.86], "Te96": [3.95, 10.9, 3.09], "Te97": [8.79, 7.66, 9.18], "Te98": [8.08, 11.36, 9.06], "Te99": [6.09, 9.85, 0.16], "Te100": [2.14, 1.51, 6.02], "Te101": [5.65, 5.4, 2.74], "Mo102": [9.55, 3.55, 3.84]}}, {"charge": "+1", "unpaired_electrons": 1, "carriers": "on or beside the defect", "formation_energy_in_r2scan_ev": -4.32, "correction_included_in_hse06_ev": 0.02, "bonds_of_the_added_Mo": "O at 1.67, O at 1.94, O at 1.96, O at 2.02, O at 2.03, O at 2.49 Å", "atoms_with_most_spin": [{"atom": "Mo102", "spin": 0.78}], "other_minima": [{"uncorrected_energy_over_this_in_hse06_ev": 0.1, "unpaired_electrons": 1}], "unpaired_electrons_tried_in_either_method": [1], "starts": {"HSE06": 2, "r²SCAN": 15}, "largest_force_ev_per_angstrom": 0.028, "relaxed_positions_of_atoms_that_moved_over_0.15_angstrom": {"O1": [7.65, 8.52, 1.29], "O2": [6.88, 0.97, 7.55], "O3": [0.99, 6.47, 5.1], "O5": [7.11, 11.27, 2.1], "O6": [11.9, 1.15, 8.47], "O7": [10.46, 5.77, 3.84], "O8": [5.28, 3.6, 10.39], "O9": [9.28, 1.43, 9.02], "O12": [8.19, 2.88, 2.3], "O13": [5.8, 5.8, 5.61], "O15": [2.25, 3.01, 5.27], "O16": [5.87, 5.97, 0.89], "O17": [2.27, 4.81, 7.33], "O18": [4.69, 8.44, 11.41], "O19": [0.18, 5.2, 8.81], "O20": [9.91, 3.02, 4.5], "O21": [5.35, 10.56, 9.95], "O22": [4.54, 3.24, 6.98], "O23": [10.83, 3.77, 1.97], "O24": [9.65, 10.61, 2.9], "O26": [8.76, 8.91, 7.86], "O27": [10.62, 3.46, 7.79], "O28": [7.88, 4.84, 4.2], "O29": [2.63, 6.37, 11.51], "O30": [4.21, 6.58, 3.59], "O31": [3.79, 4.74, 1.85], "O32": [3.91, 9.17, 4.26], "O33": [2.99, 2.09, 1.74], "O35": [9.08, 10.52, 5.65], "O36": [11.69, 6.55, 1.01], "O37": [1.19, 4.73, 3.06], "O38": [3.5, 7.28, 6.07], "O40": [5.69, 3.06, 1.36], "O42": [11.5, 9.29, 4.44], "O43": [6.23, 11.28, 5.18], "O44": [7.06, 6.77, 7.72], "O45": [1.91, 8.9, 12.26], "O46": [8.22, 7.28, 5.23], "O47": [4.97, 9.55, 1.78], "O48": [6.8, 1.48, 10.24], "O49": [10.38, 5.05, 11.66], "O50": [0.1, 1.42, 5.84], "O52": [6.8, 5.9, 10.21], "O55": [8.48, 5.84, 1.83], "O56": [5.6, 9.56, 7.42], "O57": [9.82, 6.13, 7.31], "O58": [1.15, 3.69, 0.51], "O59": [4.31, 5.77, 8.92], "O61": [11.99, 9.93, 1.75], "O62": [11.77, 2.97, 10.61], "O63": [12.02, 1.49, 1.26], "O64": [7.72, 4.12, -0.21], "O65": [9.47, 2.18, -0.26], "O68": [2.97, 9.06, 9.27], "Te69": [5.66, 11.37, 6.96], "Te71": [3.32, 7.5, 0.21], "Te72": [5.11, 7.66, 4.96], "Te73": [11.48, 10.8, 3.36], "Te75": [7.5, 2.4, 0.66], "Te76": [12.06, 6.57, 3.21], "Te77": [3.92, 3.18, 0.59], "Te78": [0.3, 5.38, 11.94], "Te80": [7.67, 5.6, 5.96], "Te81": [1.33, 10.59, 0.52], "Te82": [11.34, 5.13, 7.13], "Te83": [5.91, 4.77, 9.04], "Te84": [4.83, 1.6, 10.05], "Te85": [0.71, 2.78, 2.18], "Te86": [3.49, 4.29, 5.94], "Te88": [1.29, 9.44, 8.57], "Te90": [9.91, 3.46, 10.66], "Te91": [8.25, 7.75, 3.18], "Te92": [1.82, 8.11, 5.59], "Te94": [2.33, 5.66, 9.09], "Te95": [10.5, 1.5, 7.23], "Te99": [6.51, 9.98, 0.83], "Te101": [5.4, 5.31, 2.7], "Mo102": [9.46, 4.1, 3.31]}}, {"charge": "0", "unpaired_electrons": 0, "carriers": "some trapped elsewhere in the film", "lowest_of_the_charges_tried_at_fermi_levels": "above 2.35 eV and below 2.89 eV", "formation_energy_in_r2scan_ev": -2.95, "bonds_of_the_added_Mo": "O at 1.71, O at 1.74, O at 1.74, O at 1.92, O at 2.44 Å", "shortest_new_or_shortened_unbridged_contacts_between_the_films_cations": ["Te79–Te100 at 3.06 Å"], "trapped_pairs": [{"what": "a pair of electrons", "mainly_on": [{"atom": "Te100", "share": 0.36, "from_the_added_atom_angstrom": 5.5, "bonds": "O at 1.91, O at 2.07, O at 2.20, Te at 3.06 Å"}, {"atom": "Te79", "share": 0.12, "from_the_added_atom_angstrom": 6.4, "bonds": "O at 1.92, O at 1.97, O at 1.97, O at 2.29, Te at 3.06 Å"}]}], "other_minima": [{"uncorrected_energy_over_this_in_hse06_ev": 0.45, "unpaired_electrons": 0}, {"uncorrected_energy_over_this_in_hse06_ev": 1.72, "unpaired_electrons": 0, "carriers": "on or beside the defect"}], "unpaired_electrons_tried_in_either_method": [0, 2], "starts": {"HSE06": 3, "r²SCAN": 18}, "largest_force_ev_per_angstrom": 0.041, "relaxed_positions_of_atoms_that_moved_over_0.15_angstrom": {"O1": [7.68, 8.46, 0.91], "O2": [6.98, 0.65, 7.11], "O3": [1.26, 6.84, 4.99], "O4": [11.58, 10.92, 11.47], "O6": [11.71, 1.2, 8.38], "O7": [10.13, 4.32, 5.23], "O8": [4.78, 3.44, 10.26], "O9": [9.1, 1.57, 8.52], "O10": [6.84, 6.89, 3.28], "O11": [1.92, 0.46, 9.66], "O12": [8.47, 2.49, 1.86], "O13": [6.02, 6.35, 5.85], "O14": [1.44, 8.01, 7.47], "O15": [2.33, 3.29, 5.38], "O16": [5.75, 5.83, 0.99], "O17": [2.03, 4.75, 7.55], "O18": [5.14, 8.68, 11.59], "O19": [0.11, 5.81, 8.77], "O21": [5.65, 10.48, 9.54], "O22": [4.44, 3.16, 7.2], "O23": [12.96, 5.26, 3.24], "O24": [9.75, 10.57, 2.77], "O25": [7.42, 8.55, 10.07], "O26": [9.11, 8.9, 7.94], "O27": [11.4, 3.59, 7.84], "O28": [7.8, 4.22, 3.98], "O29": [2.32, 6.48, 12.39], "O30": [4.4, 6.63, 3.6], "O31": [3.82, 4.55, 2.18], "O32": [3.67, 9.28, 4.12], "O33": [2.81, 2.07, 1.59], "O34": [7.47, 9.28, 3.44], "O35": [8.9, 10.23, 5.46], "O36": [11.64, 6.72, 1.23], "O37": [1.8, 7.64, 2.49], "O38": [3.69, 7.56, 6.03], "O39": [10.13, 8.74, 10.47], "O40": [5.63, 2.78, 1.47], "O41": [10.94, 10.61, 7.07], "O42": [11.67, 9.54, 4.34], "O43": [5.98, 11.28, 4.88], "O44": [7.39, 6.77, 8.06], "O45": [1.68, 8.98, 12.1], "O46": [8.66, 7.43, 5.5], "O47": [5.21, 9.49, 1.84], "O48": [6.62, 1.72, 9.65], "O49": [10.67, 4.82, 11.87], "O50": [0.25, 1.29, 5.7], "O51": [2.47, 10.4, 7.35], "O52": [5.87, 5.93, 10.58], "O53": [1.93, 4.61, 10.4], "O54": [1.48, 0.19, 3.32], "O55": [8.46, 6.01, 1.49], "O56": [5.73, 9.24, 6.82], "O57": [9.72, 5.91, 7.57], "O58": [1.15, 4.03, 0.69], "O59": [4.18, 5.61, 8.5], "O60": [4.66, 1.16, 11.67], "O61": [12.03, 10.31, 1.67], "O62": [11.93, 2.64, 10.68], "O63": [10.66, 4.08, 2.54], "O64": [7.57, 4.03, -0.3], "O65": [11.56, 2.19, 0.98], "O66": [2.83, 9.97, 1.49], "O67": [8.87, 11.16, 11.42], "O68": [3.28, 8.88, 9.58], "Te69": [5.61, 11.08, 6.66], "Te70": [7.37, 6.08, 12.25], "Te71": [2.93, 7.81, 0.94], "Te72": [5.26, 7.94, 4.97], "Te73": [11.64, 11.11, 3.39], "Te74": [8.13, 11.02, 3.7], "Te75": [7.22, 2.11, 0.58], "Te76": [12.23, 7.0, 3.19], "Te77": [3.87, 3.3, 0.75], "Te79": [1.11, 2.13, 9.02], "Te80": [7.89, 5.98, 6.38], "Te81": [1.29, 10.58, 0.26], "Te82": [11.45, 5.35, 7.13], "Te83": [5.67, 4.73, 9.2], "Te84": [4.7, 1.47, 9.86], "Te85": [0.61, 3.22, 2.35], "Te86": [3.52, 4.45, 6.3], "Te87": [10.06, 9.86, 11.96], "Te88": [1.73, 9.68, 8.91], "Te89": [10.07, 9.06, 6.24], "Te90": [10.51, 2.98, 11.85], "Te91": [8.35, 7.7, 2.58], "Te92": [2.0, 8.45, 5.71], "Te93": [5.33, 8.61, 9.72], "Te94": [2.1, 5.91, 9.11], "Te95": [10.5, 1.55, 6.94], "Te96": [3.62, 10.81, 3.04], "Te97": [8.8, 7.57, 9.28], "Te98": [8.09, 11.35, 9.13], "Te100": [2.09, 1.41, 6.21], "Te101": [5.54, 5.32, 2.87], "Mo102": [9.37, 3.55, 3.86]}}, {"charge": "−1", "unpaired_electrons": 3, "carriers": "on or beside the defect", "lowest_of_the_charges_tried_at_fermi_levels": "above 2.89 eV", "formation_energy_in_r2scan_ev": -0.18, "correction_included_in_hse06_ev": 0.13, "bonds_of_the_added_Mo": "O at 2.04, O at 2.06, O at 2.07, O at 2.10, O at 2.19, O at 2.23 Å", "atoms_with_most_spin": [{"atom": "Mo102", "spin": 2.4}], "unpaired_electrons_tried_in_either_method": [1, 3], "starts": {"HSE06": 1, "r²SCAN": 15}, "largest_force_ev_per_angstrom": 0.052, "relaxed_positions_of_atoms_that_moved_over_0.15_angstrom": {"O1": [7.43, 8.21, 1.42], "O2": [6.04, 1.09, 7.4], "O3": [0.8, 8.05, 4.48], "O4": [11.84, 10.64, 11.33], "O5": [7.15, 10.93, 2.15], "O6": [10.9, 1.96, 9.41], "O8": [5.01, 3.49, 10.29], "O9": [8.73, 1.81, 7.98], "O10": [6.46, 6.78, 3.47], "O11": [2.65, 2.0, 10.59], "O12": [8.45, 2.32, 2.04], "O13": [5.05, 5.52, 5.66], "O14": [1.02, 8.64, 7.3], "O15": [3.54, 3.12, 5.18], "O16": [5.8, 5.59, 1.15], "O17": [2.68, 4.95, 6.93], "O18": [5.0, 8.58, 11.5], "O19": [0.54, 5.97, 8.14], "O20": [9.77, 1.98, 4.35], "O21": [6.01, 10.39, 9.89], "O22": [3.25, 2.65, 7.96], "O23": [12.06, 5.81, 3.01], "O24": [9.68, 10.41, 3.45], "O25": [7.54, 8.34, 10.13], "O26": [8.87, 8.58, 7.76], "O27": [11.83, 3.76, 7.19], "O28": [7.65, 4.12, 4.44], "O29": [2.5, 7.14, 10.92], "O30": [4.03, 6.4, 3.43], "O31": [3.75, 4.16, 2.05], "O32": [3.68, 9.1, 4.16], "O33": [3.16, 1.5, 1.53], "O34": [7.43, 9.12, 4.15], "O35": [8.71, 10.58, 6.01], "O36": [11.03, 7.11, 0.61], "O37": [1.72, 7.23, 1.49], "O38": [3.07, 7.49, 5.99], "O39": [10.36, 8.51, 10.27], "O40": [5.85, 2.68, 1.41], "O41": [10.57, 10.57, 8.02], "O42": [11.5, 10.87, 5.5], "O43": [5.96, 11.03, 5.07], "O44": [7.27, 6.41, 8.3], "O45": [2.45, 9.59, 12.03], "O46": [8.42, 6.85, 5.21], "O47": [4.83, 9.49, 1.67], "O48": [6.83, 1.7, 9.83], "O49": [9.85, 5.35, 11.57], "O50": [0.85, 3.29, 4.43], "O51": [1.08, 11.39, 8.13], "O52": [6.08, 6.01, 10.78], "O53": [2.3, 4.61, 9.7], "O54": [2.24, 0.81, 4.17], "O55": [8.44, 5.34, 2.04], "O56": [5.85, 9.27, 7.32], "O57": [9.92, 5.84, 7.32], "O58": [0.73, 4.53, 0.46], "O59": [4.73, 5.38, 8.39], "O60": [4.97, 1.32, 11.86], "O61": [11.86, 9.77, 1.52], "O62": [11.73, 4.08, 10.59], "O63": [11.07, 3.3, 2.24], "O64": [7.52, 3.88, -0.29], "O65": [9.6, 2.22, -0.46], "O66": [2.26, 10.21, 2.3], "O67": [9.1, 11.08, 10.6], "O68": [3.28, 9.77, 8.64], "Te69": [5.19, 10.89, 6.8], "Te70": [7.6, 5.91, 12.73], "Te71": [3.25, 7.62, 0.07], "Te72": [4.74, 7.37, 4.96], "Te73": [11.1, 11.63, 3.82], "Te74": [7.82, 10.99, 4.18], "Te75": [7.6, 2.1, 0.45], "Te76": [11.93, 7.66, 2.25], "Te77": [4.12, 2.77, 0.58], "Te78": [-0.26, 5.69, 11.53], "Te79": [1.75, 2.81, 9.19], "Te80": [8.33, 5.08, 5.93], "Te81": [1.19, 10.49, 0.59], "Te82": [11.55, 5.41, 6.45], "Te83": [6.25, 4.82, 9.41], "Te85": [0.8, 3.82, 2.34], "Te86": [4.38, 4.05, 6.77], "Te87": [10.14, 9.82, 11.54], "Te88": [1.48, 9.67, 8.86], "Te89": [10.13, 9.48, 6.52], "Te90": [9.95, 3.48, 10.37], "Te91": [8.14, 7.52, 3.34], "Te92": [1.95, 9.01, 5.49], "Te93": [5.64, 8.59, 9.67], "Te94": [2.37, 6.08, 8.49], "Te95": [10.68, 1.51, 7.59], "Te96": [3.88, 10.79, 3.02], "Te97": [8.77, 7.26, 9.08], "Te98": [7.93, 11.39, 8.92], "Te99": [6.48, 9.73, 0.82], "Te100": [1.92, 2.15, 5.42], "Te101": [5.26, 4.96, 2.89], "Mo102": [9.29, 3.69, 3.28]}}]}